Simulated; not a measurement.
{"formula": "SrNiRhAl5", "space_group": "Imm2", "property": "relaxed structure and formation energy", "method": {"name": "r²SCAN", "program": "dft", "known_error": "On alloys and other crystals with few anions or none in our tests, it missed measured formation enthalpies by 0.05 eV per atom and volumes by 1.5% on average. Its competing phases and elements may have used any of our builds. Put on one zero, their energies agreed within 0.13 meV per atom in nine of ten, but about one magnetic run in fifty ended in another state."}, "notes": ["A learned potential took the relaxation's first steps, and DFT finished it. No distortion of lower symmetry was looked for, except any that an order of spins or orbitals brings, so the crystal may be unstable against one.", "The hull is built from a list of measured and predicted phases of these elements, in the same method. Most of those were relaxed by a learned potential and then loosely by DFT, which in a few left the potential's cell as it was.", "In our tests the cohesive energies of 22 transition metals missed by 0.4 eV per atom on average, and a compound carries its elements' errors in proportion.", "The states at the Fermi level are averaged over about 0.1 eV.", "A label such as Al1 counts that element's sites, in the structure's order.", "Our list of phases has no other structure of this formula, so none was compared."], "structure": {"cell": {"a": 4.051, "b": 7.189, "c": 9.919}, "sites": [["Sr", "2a", 0, 0, 0], ["Ni", "2b", 0, 0.5, 0.2368], ["Rh", "2b", 0, 0.5, 0.7717], ["Al", "2b", 0, 0.5, 0.0088], ["Al", "4d", 0, 0.1841, 0.6669], ["Al", "4d", 0, 0.1928, 0.3396]], "relaxed_in": "r²SCAN", "before_relaxation": {"source": "a calculated one from the Open Quantum Materials Database", "space_group": "Imm2", "cell": {"a": 4.056, "b": 7.229, "c": 9.974}, "sites": [["Sr", "2a", 0, 0, 0], ["Ni", "2b", 0, 0.5, 0.2386], ["Rh", "2b", 0, 0.5, 0.7709], ["Al", "2b", 0, 0.5, 0.0094], ["Al", "4d", 0, 0.1849, 0.6642], ["Al", "4d", 0, 0.1938, 0.3425]]}}, "values": {"formation_energy_eV_per_atom": -0.613, "energy_above_hull_meV_per_atom": 26, "cohesive_energy_eV_per_atom": 4.34, "band_gap_eV": 0.0, "states_at_fermi_level_per_eV_per_atom": 0.39, "unenhanced_sommerfeld_coefficient_mJ_per_K2_per_mol_of_atoms": 0.93, "density_g_per_cm3": 4.42, "volume_Å3_per_atom": 18.05, "magnetic_order": "none", "dimensions_of_bonding": 3, "is_polar": true, "nearest_neighbours_Å": {"Ni–Al": 2.26, "Rh–Al": 2.35, "Sr–Ni": 3.3}, "neighbours": {"Sr": "2 Ni at 3.30 Å, 2 Rh at 3.37 Å, 14 Al at 3.39 to 3.64 Å and 2 Sr at 4.05 Å", "Ni": "7 Al (1 at 2.26, 2 at 2.43 and 4 at 2.52 Å) and 2 Sr at 3.30 Å", "Rh": "7 Al (1 at 2.35, 2 at 2.50 and 4 at 2.55 Å) and 2 Sr at 3.37 Å", "Al1": "1 Ni at 2.26 Å, 1 Rh at 2.35 Å (Ni–Al–Rh 180°), 8 Al (4 at 2.88 and 4 at 2.97 Å) and 2 Sr at 3.60 Å", "Al2": "1 Rh at 2.50 Å, 2 Ni at 2.52 Å, 5 Al (1 at 2.65, 2 at 2.80 and 2 at 2.88 Å) and 3 Sr (2 at 3.46 and 1 at 3.56 Å) [1 more Al at 3.25 Å]", "Al3": "1 Ni at 2.43 Å, 2 Rh at 2.55 Å, 6 Al at 2.77 to 3.25 Å and 3 Sr (2 at 3.39 and 1 at 3.64 Å)"}, "lowest_mixture_of_other_formulas": [{"formula": "Sr3Rh4Al12", "space_group": "P6_3/mmc", "share_of_atoms": 0.594, "formation_energy_eV_per_atom": -0.692, "structure_is_by_analogy": true}, {"formula": "Ni2Al3", "space_group": "P-3m1", "share_of_atoms": 0.312, "formation_energy_eV_per_atom": -0.64, "structure_is_from": "the Materials Project"}, {"formula": "SrAl2", "space_group": "Imma", "share_of_atoms": 0.094, "formation_energy_eV_per_atom": -0.3, "structure_is_from": "the Materials Project"}], "energy_above_that_mixture_meV_per_atom": 26}, "notes_on_the_results": {"notes": ["The formation energy is relative to fcc Sr (ferromagnetic in r²SCAN, unlike the real metal; the moments lower that metal by about 8 meV per Sr atom), ferromagnetic fcc Ni, fcc Rh and fcc Al.", "No moments survive from a start with parallel spins."]}, "run_times": {"relaxation_and_ground_state": ["The learned potential PET-OMat, first guess at the structure, which DFT may not use (8 atoms): 9 s on 4 vCPUs (AMD EPYC).", "r²SCAN single point, 4 runs (8 atoms): from 10 s (72 k-points, spin-polarised) to 19 s (640 k-points) on 4 vCPUs (AMD EPYC), summing to 53 s.", "r²SCAN relaxation (8 atoms, 288 k-points, 5 steps): 8 s on 16 vCPUs (AMD EPYC).", "r²SCAN single point with band energies (8 atoms, 288 k-points, bands at 244 k-points): 15 s on 16 vCPUs (AMD EPYC).", "Together these used 10 vCPU-minutes."]}}